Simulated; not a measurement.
{"formula": "NbRh2Zn", "space_group": "Pmmn", "property": "Bader charges", "method": {"name": "r²SCAN, with Bader's analysis of the density", "program": "our DFT code", "known_error": "In our tests on over 100 crystals, our DFT code's and VASP's mean charges of an element differed by 0.01 e in the median, and by about 0.3 e at most, in perchlorates, where our DFT code's match a calculation with all the electrons."}, "notes": ["A Bader charge is not an oxidation state: in a salt it's usually smaller, and in an alloy it also counts how the atoms share the space.", "Our own script averages the atoms' charges, and gives any maximum of the density on a bond between two like atoms of a non-metal or metalloid to those atoms.", "Electrons between the atoms, as in an electride, count as an atom's unless the density has a maximum there."], "caution": "The crystal's structure or ground state is in some doubt; see the notes after the results.", "values": {"mean_charges_e": {"Nb": 1.4, "Rh": -0.81, "Zn": 0.21}, "mean_basin_volumes_Å3": {"Nb": 12.6, "Rh": 17.0, "Zn": 11.6}}, "structure": {"origin_choice": 2, "cell": {"a": 4.467, "b": 5.716, "c": 4.562}, "sites": [["Nb", "2a", 0.25, 0.25, 0.1851], ["Rh", "4e", 0.25, 0.0031, 0.6969], ["Zn", "2b", 0.25, 0.75, 0.2074]], "relaxed_in": "r²SCAN", "starting_structure": "a calculated one from the Open Quantum Materials Database"}, "ground_state": {"method": "r²SCAN", "program": "our DFT code", "energy_above_hull_meV_per_atom": 46, "magnetic_order": "none"}, "notes_on_the_results": {"notes": ["The remaining notes are on the crystal's structure and ground state.", "The crystal lies 46 meV per atom above another structure of this formula, one from OQMD in space group I4/mmm."]}, "run_times": {"this_property": ["Our DFT code, r²SCAN single point with Bader charges (8 atoms, 756 k-points): 53 s on 4 vCPUs (Intel Xeon)."]}}